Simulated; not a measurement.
{"formula": "CsNaTiO3", "space_group": "Cmcm", "property": "point defect", "of": {"defect": "O vacancy", "site": ["O", "8e", 0.2885, 0, 0]}, "method": {"name": "r²SCAN supercell at one k-point, searched from several starting structures in PBEsol, corrected for its size, and set against HSE06's band edges", "program": "VASP 6.6.1, with our DFT code for the band edges and the permittivity, and pydefect 0.10.1 for the correction", "known_error": "Seven anion vacancies' levels were 0.6 eV from measured ones on average; formation energies were 0.5 eV off for Schottky and Frenkel pairs, nearly all in halides, and a like calculation of neutral oxygen vacancies was 0.8 eV off."}, "notes": ["Only the nearest neighbours are listed, so longer bonds may be left out. In such a compound of Ti, HSE06's gap may be too wide as well as too narrow, and the levels' depths err with it. The edges' error also passes into the formation energies of charged states, and of those with a shallow or localised carrier.", "The remaining notes are on the crystal's structure and ground state.", "In a wide-gap oxide of Ti, V, Nb, Ta, Mo or W, the gap in r²SCAN is typically 0 to 15% below the measured edge of absorption, by our tests."], "caution": "Some of these results are doubtful; see the notes after them.", "structure": {"cell": {"a": 6.007, "b": 11.207, "c": 5.627}, "sites": [["Cs", "4c", 0, 0.2317, 0.25], ["Na", "4c", 0, 0.9265, 0.25], ["Ti", "4c", 0, 0.5484, 0.25], ["O", "4c", 0, 0.7045, 0.25], ["O", "8e", 0.2885, 0, 0]], "relaxed_in": "r²SCAN", "starting_structure": "a calculated one from the Materials Project"}, "values": {"host_band_gap_eV": 5.16, "stable_charges": [2, 1, 0], "further_charges_may_be_stable": true, "transition_levels": [{"charges": "+2/+1", "above_valence_band_eV": 3.05, "below_conduction_band_eV": 2.12}, {"charges": "+1/0", "above_valence_band_eV": 3.7, "below_conduction_band_eV": 1.46}], "formation_energy_with_fermi_level_at_valence_band_top_eV": {"+2": -5.59, "+1": -2.54, "0": 1.16}, "formation_energy_with_fermi_level_in_mid_gap_eV": -0.42, "growth_for_these_energies": {"favours_the_defect": "most", "chemical_potentials_from_elements_at_0_K_eV": {"O": -5.05}, "in_equilibrium_with": ["elemental Cs", "solid NaTiO₂ from the Materials Project"]}, "opposite_growth": {"chemical_potentials_from_elements_at_0_K_eV": {"O": -1.1}, "in_equilibrium_with": ["O₂ gas at 1000 K and 1 bar"], "adds_to_formation_energy_eV": 3.95}, "unpaired_electrons": {"+2": 0, "+1": 1, "0": 0}, "capture_of_a_carrier": {"charge_before": 1, "captures": "hole", "zero_phonon_line_eV": 3.05, "relaxation_energy_eV": 1.36, "mean_phonon_energy_meV": 50, "huang_rhys_factor": 27.2, "classical_barrier_to_nonradiative_capture_eV": 0.52, "emission_peak_if_radiative_eV": 1.69, "emission_width_at_300_K_eV": 0.71}}, "ground_state": {"method": "r²SCAN", "program": "our DFT code", "energy_above_hull_meV_per_atom": 0, "magnetic_order": "none"}, "notes_on_the_results": {"notes": ["Charges from +2 to 0 were calculated, in a supercell of 72 atoms whose images lie 11.2 Å apart. There, at one mean-value k-point, away from Γ, VASP relaxed eight defect structures with PBEsol, and then, with r²SCAN, the best at each charge that the defect held. A relaxation stops, often at its first step in the second functional, once it is predicted to gain under 4 meV more in the first or 8 meV in the second, and that gain is counted. One that runs out of steps may have up to 50 meV left. The size correction (after Kumagai and Oba) uses a static permittivity of 7.4 to 16.1 by axis. Of two sites it is on the one that is lowest at a charge of +2, by 1.79 eV in PBEsol. Its other charges were started only there, and on another site its levels may differ.", "Aligned by the mean electrostatic potential, HSE06's valence-band top lies 0.71 eV below r²SCAN's, and its conduction-band bottom 0.53 eV above r²SCAN's, whose gap is 3.92 eV with the supercell's settings. Unless it is said below, a deep level stays put while those edges move, so its depth changes by that edge's shift.", "At a charge of +2, one O atom nearby moves 1.1 Å, to lie between two empty sites, and then has 2 Ti at 1.85 Å. At a charge of +1, with one unpaired electron and 70% of the atoms' spin on two Ti, its 2 nearest Ti (at first 1.97 Å away) move about 0.15 Å outwards, and its 2 nearest Na (at first 2.38 Å away) move about 0.15 Å outwards. At a charge of 0, its 2 nearest Ti (at first 1.97 Å away) move about 0.05 Å outwards, and its 2 nearest Na (at first 2.38 Å away) move about 0.05 Å outwards.", "At a charge of +1 the defect can capture a hole from the valence-band top, which frees 3.05 eV. The atoms then move, by 5.3 amu^½ Å in mass-weighted distance, and give 1.36 eV to phonons, so the emission peaks at 1.69 eV. Of that relaxation, 0.38 eV is the correction for the cell's size, mostly for the ions' polarisation beyond it. The motion and its forces are only those within the cell. By the forces that set off that motion, the phonons' mean energy is 50 meV, and so the Huang–Rhys factor is 27. That makes the band 0.61 eV wide at half its height in the cold, and 0.71 eV at 300 K. The two states' parabolas cross 0.52 eV up, which is the classical barrier to capture without light. Any error in HSE06's gap passes into these energies. Stiff modes rule the phonons' mean energy, so the Huang–Rhys factor is a lower bound. The hole is taken from its band's edge, though by this method it first traps itself in this crystal, by 0.64 eV, which would lower the zero-phonon line by as much. In our tests in GaN, this method's emission peaks were 0.15 to 0.9 eV too low.", "No run was made at a negative charge, since the search stops where PBEsol shows no level of the defect's own for more electrons, so such a state isn't ruled out.", "O₂ is taken as no richer than at 1000 K and 1 bar, and all else is at 0 K. With the Fermi level less than 2.79 eV above the valence-band top its energy is below zero, so it would form until it had pushed the Fermi level back."]}, "run_times": {"this_property": ["Our DFT code, r²SCAN single point (12 atoms, 48 k-points): 11 s on 4 vCPUs (Intel Xeon).", "Our DFT code, HSE06 single point with band energies, 2 runs (12 atoms, 36 k-points, bands at 1 k-point): 20 s each on 16 vCPUs (AMD EPYC).", "Our DFT code, r²SCAN single point with band energies (12 atoms, 90 k-points, bands at 4 k-points): 15 s on 4 vCPUs (Intel Xeon).", "Our DFT code, r²SCAN DFPT Γ-point phonons, permittivity and Born charges with their ground state (12 atoms, 48 k-points, further k-points of its own for the field's response): 19 s on 16 vCPUs (AMD EPYC).", "pydefect, finite-size charge corrections, 9 runs: 2 s each on 4 vCPUs, summing to 18 s.", "Its runs, timed or not, include those on the perfect crystal, and any on an element, but not those behind its hull of competing phases."]}}